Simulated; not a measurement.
{"material": "amorphous SiO₂/largely crystalline HfO₂ with an oxide layer of 75% Rb and 25% Ta", "family": "dipole layers between amorphous silica and largely crystalline hafnia", "design": {"dopant": "Ta", "codopant": "Rb", "share": 75}, "added_cations_1e14_per_cm2": {"Rb": 5.44, "Ta": 1.81}, "method": "Learned potentials made this structure. NEP89 quenched the two films, and PET-MAD relaxed them, and then, with every mass set to 25 u, melted the middle of the stack at 5000 K, held it at 3200 K for 4.5 ps, cooled it to 1400 K in 9 ps and then to 100 K, and relaxed it. r²SCAN at 500 eV (PAW, Γ point, dipole correction) then relaxed it for up to 12 steps, towards 0.12 eV/Å. Atoms tagged 0 stayed where the potentials put them, and those tagged 2 moved as one body. The undoped stacks' and crystalline oxides' values were calculated beforehand in the DFT code, with the same PAW files. A threshold shift is the vacuum step of a blank, which is the same stack with a layer of HfO₂, less this stack's.", "check_against_measurements": "This method missed its check: for six elements, differences between mean shifts were 0.32 V off, where 0.25 was allowed and predicting no change gives 0.44. That supports a large change's direction, and not its size. The other quantities are unchecked. No measured shift was compared for Rb.", "limits": "There is no silicon channel, gate metal or fixed charge, and the layer was put at the interface by hand. The potentials have no explicit long-range electrostatics. PET-MAD's energies favour large dipoles more than r²SCAN's do, so it probably exaggerates differences between layers. The slab's free faces can set its gap. The melt's height is fixed by an assumed volume for each oxide, which the added thickness mostly repeats.", "note": "This is one small glass. Its step scatters from glass to glass by 0.6 to 1.2 V, depending on the layer, so only the mean of many is a prediction. A state's shares are as the DFT code divides it among the atoms, and another division would give other shares.", "zero_of_the_shifts": "The blank only adds HfO₂ to HfO₂, which should shift nothing, yet its vacuum step lies 0.26 ± 0.05 V from that of the stack with no layer, for an unknown cause. So the zero of these shifts is unsure by about that much, and those from the blank were mostly more negative than the measured ones.", "threshold_shift_of_all_cells_V": {"mean": -1.514, "standard_error": 0.102, "cells": 122, "mean_from_the_stack_with_no_layer": -1.242}, "r2SCAN": {"vacuum_step_hafnia_less_silica_eV": 0.852, "slab_gap_eV": 3.174, "highest_filled_state_shares": {"O": 0.92, "Si": 0.0, "Hf": 0.05, "Rb": 0.03, "Ta": 0.0}, "lowest_empty_state_shares": {"O": 0.73, "Si": 0.2, "Hf": 0.0, "Rb": 0.08, "Ta": 0.0}, "threshold_shift_V": -2.629, "largest_force_left_eV_per_angstrom": 0.557, "dopants": {"Rb": {"effective_coordination_number": 6.78, "oxygen_bond_angstrom": 2.99, "share_of_its_oxygens_on_Si": 0.59, "share_of_its_oxygens_on_Hf": 0.44}, "Ta": {"effective_coordination_number": 4.72, "oxygen_bond_angstrom": 1.932, "share_of_its_oxygens_on_Si": 0.18, "share_of_its_oxygens_on_Hf": 0.82}}, "Si_O_Si_bridges": 45, "oxygens_on_one_Si": 6, "O_O_bonds": 0}, "structure_from_the_learned_potentials": {"cell_angstrom": [10.5, 10.5, 30.0], "elements": "O O Si O Si Si Si O O O O Si O O O O O O O Si O Si O Si O Si Si O O Si O Si O O O O O Si O O Si O Si Si O O Si O O O O Si Si O O O Si O Si O O O O O O O O Si O Si Si O O O O O Hf O O Hf Hf Hf O O Hf O O O O O Hf O O Hf Hf Hf Hf O O O O O Hf O Hf O O O Hf O O O O O O O Hf Hf Hf Hf Hf O Hf Hf O O O O O O Hf O O Hf O O O Hf O O Hf O O O Rb O O Rb Rb Ta Rb O Ta O O O Rb O Rb O", "tags": "1010111001001001011010101001001001000011101110100000010011100111011000101121211111112112222112121211112112212112222211111121211111112111122111111111111111111111", "positions_angstrom": [[3.487, 1.302, 10.088], [4.858, 1.587, 7.716], [4.97, 6.776, 9.645], [4.294, 5.002, 6.795], [0.739, 1.923, 12.993], [3.568, 1.818, 11.659], [3.337, 5.287, 14.976], [9.667, 4.363, 6.199], [8.791, 8.791, 8.342], [2.192, 1.358, 12.354], [9.619, 6.216, 7.862], [8.195, 3.984, 6.82], [4.251, 5.77, 10.679], [8.882, 0.385, 5.248], [7.023, 5.058, 6.464], [10.297, 4.14, 10.236], [2.601, 3.229, 5.983], [8.072, 7.827, 11.803], [8.152, 2.806, 10.847], [2.325, 1.642, 6.084], [5.977, 9.218, 12.696], [7.65, 1.052, 6.094], [6.085, 0.646, 14.529], [9.894, 7.629, 8.599], [7.517, 0.78, 12.233], [5.708, 5.776, 7.052], [1.197, 8.036, 6.323], [9.974, 5.868, 12.239], [0.794, 8.129, 7.92], [0.125, 5.529, 6.769], [5.727, 7.837, 10.576], [8.999, 10.402, 8.348], [2.305, 1.253, 7.687], [3.405, 5.371, 13.323], [0.942, 1.291, 5.341], [7.701, 0.554, 7.646], [5.988, 5.991, 8.639], [3.509, 1.893, 8.594], [8.989, 0.419, 9.88], [6.145, 6.529, 13.014], [3.336, 4.996, 11.763], [0.524, 9.231, 5.47], [6.418, 7.765, 12.11], [6.122, 0.283, 12.962], [0.73, 3.535, 12.67], [8.339, 3.732, 8.417], [0.457, 4.694, 11.628], [3.242, 3.494, 8.603], [4.696, 9.592, 7.16], [5.389, 7.23, 6.39], [7.774, 2.646, 6.041], [4.857, 0.524, 6.459], [4.173, 8.086, 7.068], [8.111, 5.483, 10.467], [3.883, 7.493, 8.561], [3.593, 0.827, 5.475], [8.7, 4.047, 9.946], [2.202, 4.242, 15.565], [8.984, 6.662, 11.212], [1.544, 5.079, 7.429], [6.196, 0.616, 5.56], [0.433, 1.606, 14.469], [3.766, 3.424, 11.669], [10.052, 7.389, 10.179], [0.556, 6.672, 5.702], [10.122, 1.29, 11.942], [1.86, 5.363, 11.214], [10.387, 0.167, 5.828], [2.803, 8.039, 6.207], [2.924, 4.26, 7.198], [8.686, 1.294, 11.234], [10.269, 0.291, 7.438], [5.087, 2.852, 21.272], [8.512, 0.875, 21.887], [6.116, 4.497, 22.928], [1.921, 8.332, 18.197], [1.841, 6.244, 23.905], [5.084, 6.181, 21.246], [1.614, 2.901, 17.679], [1.777, 6.409, 19.494], [5.724, 6.432, 19.25], [8.348, 9.611, 17.657], [3.498, 1.391, 15.768], [8.496, 8.049, 21.958], [9.526, 0.995, 23.683], [3.258, 0.869, 20.179], [10.409, 3.011, 20.089], [6.114, 0.997, 22.936], [8.312, 2.745, 24.03], [3.17, 7.995, 23.867], [7.004, 6.25, 22.31], [5.525, 7.76, 17.788], [3.869, 3.053, 18.794], [1.841, 9.741, 23.909], [4.123, 8.002, 22.09], [7.004, 2.746, 22.311], [1.967, 2.583, 19.71], [8.31, 6.239, 24.026], [8.604, 7.626, 18.13], [6.192, 0.809, 19.768], [0.794, 8.073, 20.445], [10.286, 5.872, 19.926], [9.528, 4.495, 23.67], [0.837, 0.72, 19.601], [5.839, 2.662, 19.044], [3.166, 0.993, 23.856], [0.089, 2.737, 22.967], [4.314, 9.1, 15.524], [7.004, 9.747, 22.314], [8.545, 4.439, 21.96], [2.716, 6.361, 22.059], [8.31, 9.741, 24.036], [0.088, 6.243, 22.97], [0.088, 9.741, 22.978], [6.114, 7.997, 22.937], [0.801, 4.49, 24.743], [3.813, 4.518, 21.904], [4.104, 1.061, 22.024], [5.324, 9.644, 19.274], [9.33, 1.208, 19.894], [3.624, 3.085, 16.76], [1.079, 5.871, 17.654], [9.526, 7.995, 23.679], [8.882, 4.425, 19.762], [3.168, 4.497, 23.855], [2.397, 4.567, 20.332], [9.196, 9.542, 16.003], [2.59, 9.674, 22.029], [3.062, 6.745, 15.572], [6.392, 4.623, 18.697], [3.608, 7.869, 17.163], [5.069, 9.801, 21.572], [0.801, 0.995, 24.752], [9.189, 7.668, 20.006], [3.72, 8.343, 20.07], [5.549, 2.148, 17.111], [9.134, 9.676, 19.685], [1.84, 2.742, 23.903], [0.8, 7.99, 24.75], [7.681, 2.776, 20.261], [2.015, 9.582, 19.896], [3.7, 6.202, 18.547], [7.661, 6.109, 20.343], [2.63, 2.695, 22.015], [8.426, 1.975, 15.551], [6.414, 10.093, 17.342], [8.769, 1.122, 18.056], [0.248, 7.594, 14.958], [7.25, 6.42, 15.829], [0.408, 4.402, 16.781], [1.109, 0.266, 16.578], [4.886, 1.128, 12.272], [4.962, 0.192, 16.163], [9.353, 4.086, 17.836], [4.638, 4.498, 15.574], [3.88, 10.008, 17.827], [6.289, 3.906, 13.216], [9.983, 4.966, 15.35], [2.063, 9.26, 10.41], [6.608, 8.361, 20.088]]}, "structure_after_r2SCAN": {"cell_angstrom": [10.5, 10.5, 30.0], "elements": "O O Si O Si Si Si O O O O Si O O O O O O O Si O Si O Si O Si Si O O Si O Si O O O O O Si O O Si O Si Si O O Si O O O O Si Si O O O Si O Si O O O O O O O O Si O Si Si O O O O O Hf O O Hf Hf Hf O O Hf O O O O O Hf O O Hf Hf Hf Hf O O O O O Hf O Hf O O O Hf O O O O O O O Hf Hf Hf Hf Hf O Hf Hf O O O O O O Hf O O Hf O O O Hf O O Hf O O O Rb O O Rb Rb Ta Rb O Ta O O O Rb O Rb O", "tags": "1010111001001001011010101001001001000011101110100000010011100111011000101121211111112112222112121211112112212112222211111121211111112111122111111111111111111111", "positions_angstrom": [[3.399, 1.232, 10.057], [4.858, 1.587, 7.716], [4.951, 6.748, 9.61], [4.294, 5.002, 6.795], [0.727, 2.046, 13.079], [3.447, 1.746, 11.626], [3.647, 5.177, 14.76], [9.667, 4.363, 6.199], [8.791, 8.791, 8.342], [2.1, 1.308, 12.416], [9.619, 6.216, 7.862], [8.195, 3.984, 6.82], [4.24, 5.64, 10.509], [8.882, 0.385, 5.248], [7.023, 5.058, 6.464], [10.359, 4.316, 10.117], [2.601, 3.229, 5.983], [8.05, 7.91, 11.66], [8.325, 2.85, 10.848], [2.325, 1.642, 6.084], [5.902, 9.191, 12.593], [7.65, 1.052, 6.094], [6.272, 0.653, 14.313], [9.894, 7.629, 8.599], [7.382, 0.737, 11.89], [5.708, 5.776, 7.052], [1.197, 8.036, 6.323], [9.925, 5.894, 12.216], [0.794, 8.129, 7.92], [0.125, 5.529, 6.769], [5.64, 7.803, 10.574], [8.999, 10.402, 8.348], [2.305, 1.253, 7.687], [3.718, 5.326, 13.125], [0.942, 1.291, 5.341], [7.701, 0.554, 7.646], [5.988, 5.991, 8.639], [3.509, 1.893, 8.594], [9.158, 0.485, 9.858], [6.29, 6.486, 12.932], [3.343, 4.938, 11.638], [0.524, 9.231, 5.47], [6.431, 7.76, 12.058], [6.096, 0.259, 12.784], [0.78, 3.542, 12.437], [8.339, 3.732, 8.417], [0.467, 4.808, 11.562], [3.242, 3.494, 8.603], [4.696, 9.592, 7.16], [5.389, 7.23, 6.39], [7.774, 2.646, 6.041], [4.857, 0.524, 6.459], [4.173, 8.086, 7.068], [8.096, 5.503, 10.431], [3.883, 7.493, 8.561], [3.593, 0.827, 5.475], [8.763, 4.101, 9.916], [2.546, 4.056, 15.197], [8.955, 6.695, 11.181], [1.544, 5.079, 7.429], [6.196, 0.616, 5.56], [0.579, 2.147, 14.647], [3.603, 3.345, 11.513], [10.068, 7.384, 10.17], [0.556, 6.672, 5.702], [9.971, 1.279, 12.28], [1.872, 5.547, 11.274], [10.387, 0.167, 5.828], [2.803, 8.039, 6.207], [2.924, 4.26, 7.198], [8.739, 1.298, 11.224], [10.269, 0.291, 7.438], [5.477, 2.682, 20.897], [8.901, 0.702, 21.5], [6.514, 4.311, 22.539], [2.241, 8.087, 17.793], [2.24, 6.058, 23.516], [5.474, 6.008, 20.859], [1.992, 2.653, 17.346], [2.076, 6.17, 19.044], [6.057, 6.22, 18.869], [8.642, 9.515, 17.289], [3.748, 1.267, 15.483], [8.896, 7.852, 21.568], [9.925, 0.809, 23.294], [3.675, 0.665, 19.811], [10.775, 2.84, 19.704], [6.513, 0.811, 22.546], [8.711, 2.559, 23.64], [3.569, 7.809, 23.477], [7.402, 6.064, 21.921], [5.921, 7.595, 17.45], [4.208, 2.935, 18.522], [2.24, 9.555, 23.519], [4.512, 7.811, 21.717], [7.403, 2.56, 21.921], [2.33, 2.397, 19.381], [8.709, 6.053, 23.636], [9.052, 7.524, 17.659], [6.576, 0.645, 19.472], [1.159, 7.874, 20.031], [10.598, 5.714, 19.465], [9.927, 4.31, 23.281], [1.225, 0.524, 19.264], [6.174, 2.495, 18.762], [3.565, 0.807, 23.467], [0.488, 2.551, 22.577], [4.585, 8.98, 15.196], [7.403, 9.561, 21.924], [8.95, 4.281, 21.557], [3.122, 6.174, 21.69], [8.708, 9.555, 23.646], [0.487, 6.057, 22.58], [0.487, 9.555, 22.589], [6.512, 7.811, 22.548], [1.2, 4.304, 24.353], [4.172, 4.35, 21.516], [4.513, 0.878, 21.648], [5.704, 9.477, 18.97], [9.713, 1.028, 19.542], [3.934, 2.952, 16.503], [1.41, 5.439, 17.252], [9.925, 7.809, 23.289], [9.263, 4.238, 19.361], [3.567, 4.311, 23.465], [2.698, 4.408, 19.979], [9.43, 9.582, 15.605], [2.972, 9.46, 21.635], [3.306, 6.63, 15.302], [6.713, 4.434, 18.281], [3.986, 7.718, 16.849], [5.453, 9.602, 21.212], [1.2, 0.809, 24.363], [9.524, 7.523, 19.585], [4.131, 8.158, 19.669], [5.81, 1.97, 16.832], [9.532, 9.522, 19.291], [2.239, 2.556, 23.514], [1.198, 7.804, 24.361], [8.039, 2.622, 19.89], [2.405, 9.374, 19.526], [4.052, 6.012, 18.152], [8.005, 5.934, 19.916], [3.028, 2.513, 21.62], [8.407, 1.991, 15.401], [6.701, 9.974, 17.024], [9.092, 0.995, 17.725], [0.516, 7.423, 15.409], [7.656, 6.068, 15.61], [0.684, 4.033, 16.27], [1.38, 0.145, 16.274], [4.779, 1.074, 12.216], [5.184, 0.06, 15.923], [9.657, 3.829, 17.401], [4.964, 4.421, 15.347], [4.173, 9.829, 17.545], [6.353, 3.852, 12.945], [10.271, 4.871, 14.963], [2.42, 8.693, 11.22], [7.097, 8.275, 19.711]]}, "run_times": ["melt and quench of 2 cells with the learned potential PET-MAD, 64 runs (160 atoms): 2,483 to 6,581 s each on 4 vCPUs (AMD EPYC, Intel Xeon).", "r²SCAN relaxation, 122 runs (160 atoms): 119 to 1,539 s each on 16 vCPUs (AMD EPYC, Intel Xeon).", "HSE06 single point, 3 runs (160 atoms): 380 to 467 s each on 16 vCPUs (AMD EPYC)."]}